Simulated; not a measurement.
{"formula": "Rb2FeSe2", "space_group": "Ibam", "property": "relaxed structure and formation energy", "method": {"name": "r²SCAN+rVV10", "program": "dft"}, "notes": ["A learned potential took the relaxation's first steps, and DFT finished it. No distortion of lower symmetry was looked for, except any that an order of spins or orbitals brings, so the crystal may be unstable against one.", "The hull is built from a list of measured and predicted phases of these elements, in the same method. Most of those were relaxed by a learned potential and then loosely by DFT, which in a few left the potential's cell as it was.", "In our tests the cohesive energies of 22 transition metals missed by 0.4 eV per atom on average, and a compound carries its elements' errors in proportion.", "The formation energy is relative to bcc Rb, ferromagnetic bcc Fe and trigonal Se.", "Our list of phases has no other structure of this formula, so none was compared.", "Its gap is called direct or indirect in the zone of the magnetic cell, which is twice as large as the crystal's primitive cell and folds its bands.", "Without a U, the gap in r²SCAN+rVV10 of a compound with moments on an open d shell can be several times too narrow.", "r²SCAN+rVV10 can choose the wrong magnetic order, or give one to a crystal that really has none.", "r²SCAN puts the magnetic metals Cr, Fe and Co too low in energy beside many of their compounds, so this crystal's energy above the hull may be too high."], "structure": {"cell": {"a": 7.233, "b": 13.647, "c": 6.299}, "sites": [["Rb", "8j", 0.1638, 0.353, 0], ["Fe", "4a", 0, 0, 0.25], ["Se", "8j", 0.1842, 0.1002, 0]], "relaxed_in": "r²SCAN+rVV10", "before_relaxation": {"source": "a calculated one from the Alexandria database", "space_group": "Ibam", "cell": {"a": 7.379, "b": 13.864, "c": 6.39}, "sites": [["Rb", "8j", 0.1689, 0.354, 0], ["Fe", "4a", 0, 0, 0.25], ["Se", "8j", 0.181, 0.0987, 0]]}}, "values": {"formation_energy_eV_per_atom": -1.036, "energy_above_hull_meV_per_atom": 17, "cohesive_energy_eV_per_atom": 3.43, "band_gap_eV": 1.23, "gap_is_direct": false, "least_direct_gap_eV": 1.29, "density_g_per_cm3": 4.11, "volume_Å3_per_atom": 31.09, "magnetic_order": "antiferromagnetic", "kind_of_order_is_decided_in_this_method": true, "net_moment_μB_per_formula_unit": 0.0, "dimensions_of_bonding": 3, "is_polar": false, "nearest_neighbours_Å": {"Fe–Se": 2.47, "Rb–Se": 3.4}, "neighbours": {"Rb": "6 Se at 3.40 to 3.82 Å and 2 Fe at 3.52 Å", "Fe": "4 Se at 2.47 Å [FeSe₄ tetrahedron, angles 101 to 115°]", "Se": "2 Fe at 2.47 Å (79° apart) and 6 Rb at 3.40 to 3.82 Å"}, "shortest_distances_of_other_pairs_Å": {"Fe–Fe": 3.15, "Rb–Rb": 3.94}, "lowest_mixture_of_other_formulas": [{"formula": "Rb9Fe2Se7", "space_group": "P2_13", "share_of_atoms": 0.48, "formation_energy_eV_per_atom": -1.173, "structure_is_from": "the Materials Project"}, {"formula": "Rb3Fe2Se4", "space_group": "Pnma", "share_of_atoms": 0.48, "formation_energy_eV_per_atom": -1.02, "structure_is_from": "the Materials Project"}, {"formula": "Fe", "share_of_atoms": 0.04}], "energy_above_that_mixture_meV_per_atom": 17}, "notes_on_the_results": {"notes": ["Through its 4 Se, Fe shares edges with 2 Fe. That count leaves out Rb.", "The relaxed crystal is itself among the listed phases, one built by analogy with a form of Rb₂MnSe₂."], "on_the_method": {"known_error": "On compounds with a large volume per atom in our tests, it missed measured formation enthalpies by 0.06 eV per atom and volumes by 1.7% on average. Its competing phases and elements may have used any of our builds. Put on one zero, their energies agreed within 0.13 meV per atom in nine of ten, but about one magnetic run in fifty ended in another state."}}, "run_times": {"relaxation_and_ground_state": ["The learned potential PET-OMat, first guess at the structure, which DFT may not use (10 atoms): 17 s on 4 vCPUs (Intel Xeon).", "r²SCAN+rVV10 single point, 7 runs: from 7 s (10 atoms, 24 k-points, light settings) to 25 s (20 atoms, 12 k-points, spin-polarised, light settings) on 4 vCPUs (Intel Xeon), summing to 2.0 min.", "r²SCAN+rVV10 single point, 7 runs (spin-polarised): from 7 s (20 atoms, 16 k-points, light settings) to 29 s (20 atoms, 64 k-points) on 16 vCPUs (Intel Xeon), summing to 88 s.", "r²SCAN+rVV10 relaxation (10 atoms, 32 k-points, spin-polarised, 5 steps): 13 s on 16 vCPUs (Intel Xeon).", "r²SCAN+rVV10 single point with band energies, 2 runs (20 atoms, 64 k-points, spin-polarised): 29 s (bands at 18 k-points) and 49 s (bands at 49 k-points) on 16 vCPUs (Intel Xeon).", "Together these used 57 vCPU-minutes."]}}